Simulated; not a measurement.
{"formula": "Mo3Ni", "space_group": "Cmmm", "property": "electric field gradients and quadrupole couplings", "method": {"name": "r²SCAN", "program": "our DFT code", "known_error": "In our tests on 74 crystals, none a known magnet or with a U, 83 quadrupole couplings lay typically 10% from the measured ones, but small ones can be far off, and in four salts with nearly degenerate d orbitals Fe's Mössbauer splittings were mostly 1.6 to 3 times too large."}, "notes": ["The gradients are for atoms at rest. Vzz is the tensor's principal value of largest size. A coupling is the size of eQVzz/h, for the isotope's tabulated quadrupole moment Q (Stone, IAEA, INDC(NDS)-0833, 2021). A site's number counts its element's sites in the structure's order.", "The gradient at Ni is less sure than the known error says. In our repeats of gradients over 0.3 × 10²¹ V/m² that passed our other checks, our DFT code's and VASP's sizes differed by over a quarter at 17 of 48 sites of Ni and 12 of 44 of Ir, against 4% of all others.", "The gradients are those of the magnetic state, whose order, uneven filling of the orbitals or slight distortion can give a site a gradient or an asymmetry that the structure's symmetry forbids. Where it makes a site's atoms differ, the largest is given. An NQR line leaves out the hyperfine field of that order, which would split it."], "caution": "Some of these results are doubtful; see the notes after them.", "structure": {"cell": {"a": 3.229, "b": 4.221, "c": 8.424}, "sites": [["Mo", "2a", 0, 0, 0], ["Mo", "4l", 0, 0.5, 0.2677], ["Ni", "2d", 0, 0, 0.5]], "relaxed_in": "r²SCAN", "starting_structure": "a calculated one from the Alexandria database"}, "values": {"sites": {"Mo1": {"Vzz_1e21_V_per_m2": -2.95, "asymmetry": 0.27, "Vzz_axis": "along c", "isotope": "95Mo", "quadrupole_coupling_size_MHz": 1.57, "highest_NQR_line_MHz": 0.465}, "Mo2": {"Vzz_1e21_V_per_m2": -1.21, "asymmetry": 0.07, "Vzz_axis": "along a", "isotope": "95Mo", "quadrupole_coupling_size_MHz": 0.643, "highest_NQR_line_MHz": 0.193}, "Ni": {"Vzz_1e21_V_per_m2": -0.45, "asymmetry": 0.86, "isotope": "61Ni", "quadrupole_coupling_size_MHz": 1.78, "highest_NQR_line_MHz": 0.993}}}, "ground_state": {"method": "r²SCAN", "program": "our DFT code", "energy_above_hull_meV_per_atom": 86, "magnetic_order": "ferromagnetic", "kind_of_order_is_decided_in_this_method": false}, "notes_on_the_results": {"notes": ["By Löwdin's projections, Mo1's d orbitals hold 5.22 electrons, and dxy + dx²−y² − (dxz + dyz)/2 − dz² is −0.01, with z along the axis of Vzz; Mo2's d orbitals hold 5.32 electrons, and dxy + dx²−y² − (dxz + dyz)/2 − dz² is −0.04, with z along the axis of Vzz. These counts move charge from anions to cations, so they compare only between sites with like neighbours, and to about 0.03 electron. A positive imbalance makes Vzz more positive, but uneven p orbitals, which aren't counted, often outweigh it.", "At Ni, a coarser mesh of k-points may change the gradient by up to a quarter, or by 0.04 × 10²¹ V/m² where it is small.", "Where the asymmetry is near 1, Vzz's sign and axis say little.", "The remaining notes are on the crystal's structure and ground state.", "The magnetic order is undecided, since the lowest states are too close to rank with confidence. DFT often gives a metal weak moments that the real one lacks, so this one's may not be real."]}, "run_times": {"this_property": ["Our DFT code, r²SCAN single point with electric field gradients, 2 runs (4 atoms, spin-polarised): 41 s (6,760 k-points) and 5.2 min (17,150 k-points) on 16 vCPUs.", "Our DFT code, r²SCAN single point (4 atoms, 3,528 k-points, spin-polarised): 88 s on 16 vCPUs (Intel Xeon).", "Together these used 1.9 vCPU-hours."]}}